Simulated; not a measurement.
{"formula": "Sr2HfO4", "space_group": "I4_1/acd", "property": "elastic stiffness", "method": {"name": "r²SCAN, from the stresses under small strains with the atoms relaxed, at 0 K", "program": "dft", "known_error": "In our tests of r²SCAN on semiconductors and insulators without moments, the bulk modulus was typically 6% from the measured one (167 crystals), and the shear modulus 4%, mostly too high (57)."}, "notes": ["The values leave out spin–orbit coupling.", "The remaining notes are on the crystal's structure and ground state.", "The gap in r²SCAN is typically 20 to 30% too narrow, by our tests."], "caution": "Some of these results are doubtful; see the notes after them.", "values": {"bulk_modulus_GPa": null, "shear_modulus_GPa": null, "young_modulus_GPa": null, "poisson_ratio": null, "elastically_stable": null, "elastic_constants_GPa": null, "density_g_per_cm3": 6.54}, "structure": {"origin_choice": 2, "cell": {"a": 5.707, "c": 26.05}, "sites": [["Sr", "16d", 0, 0.25, 0.0498], ["Hf", "8a", 0, 0.25, 0.375], ["O", "16d", 0, 0.25, 0.2941], ["O", "16f", 0.2019, 0.4519, 0.125]], "relaxed_in": "r²SCAN", "starting_structure": "a calculated one from the Alexandria database"}, "ground_state": {"method": "r²SCAN", "program": "dft", "energy_above_hull_meV_per_atom": 18, "magnetic_order": "none"}, "notes_on_the_results": {"notes": ["A strain of about 1% moves atoms by up to 0.21 Å, too far for the stresses to be taken as linear in it, so there are no reliable elastic constants. The crystal is very soft along that motion, or unstable. Atoms of the site O1, counting that element's sites in the structure's order, move furthest, one of them roughly along b, under the strain ε₂ = +1%, ε₅ = −1.5% (x along a and y in the plane of a and b).", "A linear fit to the stresses all the same gives, in GPa, C₁₁ = 163, C₁₂ = 64.9, C₁₃ = 107, C₃₃ = 238, C₄₄ = 44.0, C₆₆ = 99.4 (atoms relaxed under strains of about 1%, x along a and y in the plane of a and b). Hill's mean of those gives a bulk modulus of 119 GPa and a shear modulus of 53.3 GPa. These numbers may be far off, and don't count as results.", "The remaining notes are on the crystal's structure and ground state.", "Another structure of this formula, one from the Materials Project in space group P4_2/ncm, lies 6 meV per atom below the crystal."]}, "run_times": {"this_property": ["r²SCAN relaxation in a fixed cell for the elastic constants, 4 runs (28 atoms, 75 k-points): from 29 s (5 steps) to 61 s (7 steps) on 16 vCPUs (AMD EPYC), summing to 2.8 min."]}}